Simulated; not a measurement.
{"formula": "Y2AmF8", "space_group": "C2/m", "property": "refractive index and optical absorption", "method": {"name": "r²SCAN by independent particles, moved to HSE06's gap, without excitons, local fields, phonons or spin–orbit coupling", "program": "dft", "known_error": "In our test on PbTe, whose gap spin–orbit coupling nearly closes, this method falsely made it a solar cell of 28% efficiency."}, "notes": ["The onsets share the error of HSE06's gap. We have no test on such magnets, and in our tests on four magnetic dioxides of actinides HSE06 missed the measured gap by 0.3 eV on average.", "The remaining notes are on the crystal's structure and ground state.", "Nearly all the compounds of Am from which the hull is built are copies of like elements' compounds, so a missing competing phase is likelier than usual.", "In our tests against measurement, r²SCAN bound trivalent americium too weakly, by about 0.8 eV for each Am atom, and tetravalent by 0.4. So it can make americium divalent where it really isn't.", "r²SCAN puts the filled 5f levels of americium too high and the empty ones too low, so the real gap may be much wider than r²SCAN's, as it was by 1.5 to 2 eV in our tests of three dioxides.", "With spin–orbit coupling a gap in r²SCAN is usually too narrow, so it needn't be nearer the real one than the gap without.", "r²SCAN can choose the wrong magnetic order, or give one to a crystal that really has none."], "caution": "Some of these results are doubtful; see the notes after them.", "values": {"refractive_index_at_long_wavelengths": 1.64, "electronic_permittivity": 2.68, "refractive_index_at_589_nm": 1.66, "refractive_index_at_589_nm_by_polarisation": {"at 6° from c": 1.66, "nearly perpendicular to the bc plane": 1.67, "along b": 1.67}, "birefringence_at_long_wavelengths": 0.014, "birefringence_at_589_nm": 0.013, "abbe_number": 26, "onset_of_direct_absorption_at_1_per_μm_eV": 3.37, "onset_above_band_gap_eV": 0.54, "onset_of_direct_absorption_at_10_per_μm_eV": 4.54, "direct_absorption_at_589_nm_per_μm": 0, "efficiency_of_an_ideal_solar_cell_0.5_μm_thick_by_direct_absorption_percent": 2.1}, "structure": {"cell": {"a": 6.919, "b": 10.32, "c": 4.217, "beta": 101.33}, "sites": [["Y", "4g", 0, 0.3225, 0], ["Am", "2c", 0, 0, 0.5], ["F", "4h", 0, 0.2512, 0.5], ["F", "4i", 0.3831, 0, 0.7108], ["F", "8j", 0.1884, 0.1366, 0.0707]], "relaxed_in": "r²SCAN", "starting_structure": "a guess, made by putting other elements into another crystal's structure, with its cell estimated from like compounds, by learned potentials and a fit to DFT's volumes"}, "ground_state": {"method": "r²SCAN", "program": "dft", "energy_above_hull_meV_per_atom": 13, "magnetic_order": "ferromagnetic", "kind_of_order_is_decided_in_this_method": false}, "notes_on_the_results": {"notes": ["Spin–orbit coupling takes much of r²SCAN's gap, so this spectrum, which lacks it, may be far from the real one.", "Every transition is moved up by 1.59 eV, which makes the least direct gap 2.86 eV, as in HSE06. The band gap in HSE06 is 2.83 eV, and without phonons nothing is absorbed between the two.", "The transition across r²SCAN's least direct gap, at Γ, is forbidden or nearly so: its Kane energy 2|p|²/m is under 0.01 eV. No transition at that point up to 3.0 eV higher has a mean Kane energy of 1 eV.", "Direct absorption that is under 1 per μm, but can still matter in a thick piece, begins at the least direct gap of 2.86 eV.", "The polarisations' onsets lie close together: their spread, from where one reaches 1 per μm to where all do, is 0.03 eV.", "Up to 10 eV, the mean ε₂, smoothed by 0.1 eV, has peaks of 0.77 at 5.1 eV and 0.40 at 7.3 eV.", "Sunlight (AM1.5G) offers 2.9 mA/cm² above the band gap of 2.83 eV, of which a film 500 nm thick on a mirror, with no reflection at its front, absorbs 0.9. With only the radiative loss of a perfect absorber with that gap, a film's efficiency would be 2.1%. That is as uncertain as the absorption near the edge.", "The shift exceeds the gap that it corrects, so the strength of the absorption near the edge is uncertain. Where that absorption is strong, the index is uncertain too, even at long wavelengths. In a magnet one shift for all transitions is crude, and those within an ion's own shell, which colour many such crystals, are missing. If p, d or f levels of Am form a band edge, spin–orbit coupling mixes them, which can brighten a weak or forbidden transition, though not one that parity forbids. r²SCAN misplaces the f levels of Am, so the transitions from or to them are unreliable.", "Spin–orbit coupling, which is left out, narrows the band gap by an estimated 0.70 eV, and may move the onsets by as much. The Abbe number would be lower, with the edge so near to blue light. A solar cell's efficiency could be far from this one.", "The remaining notes are on the crystal's structure and ground state.", "The magnetic order is undecided, since the lowest states are too close to rank with confidence.", "The gap depends on the order: in r²SCAN and on the same k-points, another state, with opposed spins and no net moment, has a gap that is 0.12 eV wider."]}, "run_times": {"this_property": ["HSE06 single point with band energies (11 atoms, 54 k-points, bands at 5 k-points, spin-polarised): 70 s on 16 vCPUs (AMD EPYC).", "r²SCAN single point with independent-particle optics, 2 runs (11 atoms, 336 k-points, spin-polarised): 56 s (1 k-point for the optics, 37 empty bands) and 4.0 min (55 empty bands, k·p interpolation between the k-points) on 16 vCPUs (Intel Xeon).", "Together these used 98 vCPU-minutes."]}}